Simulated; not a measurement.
{"formula": "Ba4AlSbO8", "space_group": "Cmmm", "property": "electric field gradients and quadrupole couplings", "method": {"name": "r²SCAN", "program": "dft", "known_error": "In our tests on 74 crystals, 83 quadrupole couplings of various elements lay typically 10% from the measured ones, and within 25% four times in five, though small ones can be far off."}, "notes": ["The gradients are for atoms at rest. Vzz is the tensor's principal value of largest size. A coupling is the size of eQVzz/h, for the isotope's tabulated quadrupole moment Q (Stone, IAEA, INDC(NDS)-0833, 2021). A site's number counts its element's sites in the structure's order.", "Spin–orbit coupling is left out, which can move the gradients at and beside Sb. In our tests it moved some heavy elements' by next to nothing, and Bi's in Bi₂Se₃ by over half.", "The remaining notes are on the crystal's structure and ground state.", "The gap in r²SCAN is typically 20 to 30% too narrow, by our tests."], "caution": "Some of these results are doubtful; see the notes after them.", "structure": {"cell": {"a": 5.702, "b": 13.236, "c": 5.696}, "sites": [["Ba", "4i", 0, 0.3521, 0], ["Ba", "4j", 0, 0.1441, 0.5], ["Al", "2a", 0, 0, 0], ["Sb", "2c", 0.5, 0, 0.5], ["O", "4i", 0, 0.1434, 0], ["O", "4j", 0, 0.3487, 0.5], ["O", "8o", 0.2512, 0, 0.2513]], "relaxed_in": "r²SCAN", "starting_structure": "a calculated one, made by putting other elements into a structure from the Materials Project or the Crystallography Open Database and relaxing it with the learned potential PET-OMat"}, "values": {"sites": {"Ba1": {"Vzz_1e21_V_per_m2": 3.61, "asymmetry": 0.08, "isotope": "137Ba", "quadrupole_coupling_size_MHz": 20.6, "highest_NQR_line_MHz": 10.3}, "Ba2": {"Vzz_1e21_V_per_m2": -3.13, "asymmetry": 0.92, "isotope": "137Ba", "quadrupole_coupling_size_MHz": 17.8, "highest_NQR_line_MHz": 10.1}, "Al": {"Vzz_1e21_V_per_m2": -4.35, "asymmetry": 0.0, "isotope": "27Al", "quadrupole_coupling_size_MHz": 15.4, "highest_NQR_line_MHz": 4.63}, "Sb": {"Vzz_1e21_V_per_m2": -5.83, "asymmetry": 0.04, "Vzz_axis": "along b (towards a neighbouring O)", "isotope": "121Sb", "quadrupole_coupling_size_MHz": 76.5, "highest_NQR_line_MHz": 22.9}, "O1": {"Vzz_1e21_V_per_m2": 2.74, "asymmetry": 0.06, "isotope": "17O", "quadrupole_coupling_size_MHz": 1.7, "highest_NQR_line_MHz": 0.509}, "O2": {"Vzz_1e21_V_per_m2": 8.1, "asymmetry": 0.02, "isotope": "17O", "quadrupole_coupling_size_MHz": 5.01, "highest_NQR_line_MHz": 1.5}, "O3": {"Vzz_1e21_V_per_m2": 9.48, "asymmetry": 0.12, "isotope": "17O", "quadrupole_coupling_size_MHz": 5.87, "highest_NQR_line_MHz": 1.75}}}, "ground_state": {"method": "r²SCAN", "program": "dft", "energy_above_hull_meV_per_atom": 0, "magnetic_order": "none"}, "notes_on_the_results": {"notes": ["By Löwdin's projections, Sb's p orbital along the axis of Vzz holds 0.61 electrons, and the two across it 0.60 each on average. These counts move charge from anions to cations, so they compare only between sites with like neighbours, and to about 0.03 electron. In our tests an imbalance of under 0.2 electron followed the gradient poorly.", "Where the asymmetry is near 1, Vzz's sign and axis say little."]}, "run_times": {"this_property": ["r²SCAN single point with electric field gradients (14 atoms, 200 k-points): 13 s on 4 vCPUs (AMD EPYC).", "r²SCAN single point (14 atoms, 200 k-points): 18 s on 4 vCPUs (AMD EPYC).", "Together these used 2.1 vCPU-minutes."]}}